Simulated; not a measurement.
{"formula": "Sr2InNbO6", "space_group": "P2_1/c", "property": "the electronic and static permittivities, Born charges and optical vibrations at Γ", "method": {"name": "the dielectric response, starting from the crystal as relaxed in r²SCAN+D4", "program": "our DFT code", "run_in": "r²SCAN+D4", "as_run": ["Our DFT code calculated the response to a field by perturbation theory in r²SCAN, and the vibrations at Γ from displacements in r²SCAN+D4, for the relaxed crystal."], "by_quantity": ["birefringence: r²SCAN, of the electrons alone, at long wavelengths; in size", "electronic permittivity: r²SCAN", "refractive index: r²SCAN, of the electrons alone, at long wavelengths"], "in_general": "Perturbation theory gives the electronic permittivity and, except in most magnets, the Born charges. Where it can't take the ground state's functional, another stands in. Harmonic vibrations give the ions' part. Against measurements, r²SCAN's electronic permittivity was typically 5% off (HSE06's 2%), at worst 31% high or 66% low, and the top frequency 3%. Across 120 crystals, r²SCAN's static permittivity was typically 4% off below 20, and 21% above. Our DFT code gives the electrons' response and force constants. A repeat uses VASP. Our own scripts take slopes where runs give only forces or Berry phases, impose symmetry and sum rules, find the modes, and apply Gonze and Lee's formulas."}, "notes": ["Our DFT code calculated the response to a field by perturbation theory in r²SCAN, and the vibrations at Γ from displacements in r²SCAN+D4, for the relaxed crystal."], "values": {"electronic_permittivity": "4.32 (in r²SCAN)", "static_permittivity": 24.2, "refractive_index": "2.079 (in r²SCAN)", "birefringence": "0.009 (in r²SCAN)", "lowest_optical_vibration_at_Γ_in_cm⁻¹": 93, "highest_vibration_at_Γ_without_the_longitudinal_shift_in_cm⁻¹": 798, "highest_vibration_at_Γ_with_the_longitudinal_shift_in_cm⁻¹": 798}, "structure": {"cell": {"a": 5.724, "b": 5.757, "c": 9.926, "beta": 125.3}, "sites": [["Sr", "4e", 0.2435, 0.0302, 0.7496], ["In", "2a", 0, 0, 0], ["Nb", "2d", 0.5, 0, 0.5], ["O", "4e", 0.1905, 0.2062, 0.4641], ["O", "4e", 0.2573, 0.7257, 0.4618], ["O", "4e", 0.3308, 0.0163, 0.2604]], "relaxed_in": "r²SCAN+D4", "starting_structure": "a measured one from the Crystallography Open Database"}, "notes_on_the_results": {"notes": ["Electronic permittivity ε∞, with the ions held: 4.32 along b, and from 4.30 to 4.34 in the plane of a and c, with a mean of 4.32. Well below the gap and above the vibrations, the mean gives a refractive index of 2.079, and the birefringence is 0.009.", "Born charges in e, as means over directions: Sr +2.50, In +4.07, Nb +6.68, O1 −2.62 (principal values −4.18, −1.87 and −1.81), O2 −2.63 (principal values −4.23, −1.85 and −1.81), O3 −2.63 (principal values −4.20, −1.93 and −1.75).", "Static permittivity, with the ions free and the cell held: 25.5 along b, and from 21.9 to 25.2 in the plane of a and c, with a mean of 24.2. Of the 19.9 that the ions add to the mean, 2.53 comes from the vibration at 211 cm⁻¹ (kinetic energy 55% O and 41% In), 2.00 from that at 197 cm⁻¹ (50% O, 32% In and 14% Nb) and 1.78 from that at 138 cm⁻¹ (54% Sr, 19% In and 17% O). The lowest vibration that adds 0.1 or more is at 99 cm⁻¹ (84% Sr), and adds 0.27. The polar vibrations' mean frequency, weighted by what each adds and taken over inverse squares, is 186 cm⁻¹.", "Optical vibrations at Γ, without the longitudinal shift, run from 93 to 798 cm⁻¹, and number 57. The lowest one's kinetic energy is 64% Sr, 13% O, 12% Nb and 11% In, and the highest one's 100% O. With the field that a long polar wave brings, the polar vibrations reach 737 cm⁻¹ at most, so the highest frequency is still the 798 of one that isn't polar."]}, "run_times": {"this_calculation": ["Our DFT code, r²SCAN+D4 finite-difference Γ-point phonons with their ground state (20 atoms, 36 k-points): 68 s on 16 vCPUs (AMD EPYC).", "Our DFT code, r²SCAN DFPT permittivity and Born charges with their ground state (20 atoms, 36 k-points, further k-points of its own for the field's response): 12 s on 16 vCPUs (AMD EPYC).", "Together these used 21 vCPU-minutes."]}}